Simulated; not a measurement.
{"formula": "Cu6Zn3Sn3Se4S8", "space_group": "Cm", "property": "point defect", "of": {"defect": "Al on Zn's site", "site": ["Zn", "2a", 0.1785, 0, 0.8422]}, "method": {"name": "HSE06 supercell at one k-point, with the atoms held where r²SCAN left them after a search in PBEsol, and corrected for its size", "program": "VASP 6.6.1, with our DFT code for the band gap and the permittivities, and pydefect 0.10.1 for the correction"}, "notes": ["Charges from +1 to −1 were calculated, in a supercell of 96 atoms whose images lie 11.0 Å apart. There, at one mean-value k-point, away from Γ, VASP relaxed twelve defect structures with PBEsol, and then, with r²SCAN, the best at each charge that the defect held. A relaxation stops, often at its first step in the second functional, once it is predicted to gain under 4 meV more in the first or 8 meV in the second, and that gain is counted. One that runs out of steps may have up to 50 meV left. The size correction (after Kumagai and Oba) uses a static permittivity of 10.9 to 12.0 by axis, from our DFT code's perturbation theory with r²SCAN. That functional gives this crystal a direct gap of only 0.19 eV, so the permittivity is a rough one, from a coarse k-mesh that avoids the points of high symmetry. Of three sites it is on the one that is lowest at a charge of +1, by 0.02 and 0.04 eV in PBEsol. Its other charges were started only there, and on another site its levels may differ.", "A shallow level's depth isn't the hybrid's own, since the model takes its mass and permittivity from the study in r²SCAN.", "The remaining notes are on the crystal's structure and ground state.", "r²SCAN puts Cu's and Ag's filled d levels too high, so such a compound's gap is typically 0.6 to 1.1 eV too narrow, and can close."], "caution": "Some of these results are doubtful; see the notes after them.", "structure": {"cell": {"a": 7.799, "b": 7.742, "c": 17.033, "beta": 103.3}, "sites": [["Cu", "4b", 0, 0.2345, 0], ["Cu", "4b", 0.1628, 0.2498, 0.3289], ["Cu", "4b", 0.3354, 0.2361, 0.6698], ["Zn", "2a", 0.1785, 0, 0.8422], ["Zn", "2a", 0.507, 0, 0.5133], ["Zn", "2a", 0.8412, 0, 0.1723], ["Sn", "2a", 0.0023, 0, 0.5086], ["Sn", "2a", 0.3323, 0, 0.1702], ["Sn", "2a", 0.6662, 0, 0.8401], ["Se", "2a", 0.2189, 0, 0.4168], ["Se", "2a", 0.5495, 0, 0.0791], ["Se", "2a", 0.695, 0, 0.4161], ["Se", "2a", 0.8852, 0, 0.7499], ["S", "2a", 0.0335, 0, 0.084], ["S", "2a", 0.3686, 0, 0.7529], ["S", "4b", 0.0493, 0.2551, 0.5973], ["S", "4b", 0.2141, 0.2437, 0.9275], ["S", "4b", 0.3772, 0.2565, 0.2578]], "relaxed_in": "r²SCAN", "starting_structure": "a calculated one from the Materials Project"}, "values": {"host_band_gap_eV": 0.93, "stable_charges": [1, 0], "transition_levels": [{"charges": "+1/0", "above_valence_band_eV": 0.92, "below_conduction_band_eV": 0.01, "kind": "shallow donor"}]}, "ground_state": {"method": "r²SCAN", "program": "our DFT code", "energy_above_hull_meV_per_atom": 18, "magnetic_order": "none"}, "notes_on_the_results": {"notes": ["VASP then ran HSE06 on two of the defect's structures and on the perfect cell, with the atoms held. Those are the states that were stable in r²SCAN or might become so, and the hybrid hasn't tested any other charge. The valence-band top is the perfect cell's highest level, moved by r²SCAN's step from its k-point to the true top, and the gap of 0.9 eV is HSE06's by our DFT code. These values leave out spin–orbit coupling, which hardly changes the ground state's gap.", "As the Fermi level rises through the gap, the defect's charge goes from +1 to 0. (+1/0) is shallow: no deeper state of its electron was found, and a hydrogen-like model with a calculated band mass of 0.12 free-electron masses binds it by roughly 0.012 eV. No negative state was found to be stable in the gap.", "Counting from the valence-band top, the study from r²SCAN's energies, in the same gap, has (+1/0) shallow, about 0.012 eV from the conduction-band bottom by a hydrogen-like model.", "At a charge of +1, it has 3 S at 2.29 Å and 1 Se at 2.40 Å, where Zn had 3 S at 2.36 Å and 1 Se at 2.46 Å.", "At a charge of −1 the extra electrons spread widely from each of the search's usual starting structures that settled in PBEsol, whose conduction band lies too low. So four distorted starting structures were relaxed again at a k-point where that band lies 0.34 eV higher. None gave a settled structure with those electrons localised in the gap. A DX centre isn't ruled out.", "With so narrow a gap in r²SCAN the bands are far from parabolic, so the band mass is rough, and so is a shallow level's depth. Only the nearest neighbours are listed, so longer bonds may be left out.", "The remaining notes are on the crystal's structure and ground state.", "The ground state's band edges weren't searched for again with spin–orbit coupling, so its gap with that may be too wide."], "on_the_method": {"known_error": "Twenty donors' levels were 0.13 eV from measured ones on average, but the eight deeper than 0.1 eV were 0.3 off and the worst 1.2."}}, "run_times": {"this_property": ["Our DFT code, r²SCAN single point (24 atoms, 24 k-points): 33 s on 4 vCPUs (AMD EPYC).", "Our DFT code, HSE06 single point with band energies, 2 runs (24 atoms, 48 k-points): 6.8 min (bands at 1 k-point) and 8.6 min (bands at 5 k-points) on 32 vCPUs (AMD EPYC).", "Our DFT code, HSE06 single point (24 atoms, 48 k-points): 6.0 min on 32 vCPUs (AMD EPYC).", "Our DFT code, r²SCAN single point with band energies (24 atoms, 48 k-points, bands at 4 k-points): 16 s on 16 vCPUs (AMD EPYC).", "Our DFT code, r²SCAN DFPT permittivity and Born charges with their ground state (24 atoms, 18 k-points): 13 min on 16 vCPUs (AMD EPYC).", "Our DFT code, r²SCAN DFPT Γ-point phonons with their ground state (24 atoms, 18 k-points): 2.9 h on 16 vCPUs (AMD EPYC).", "pydefect, finite-size charge corrections, 18 runs: 2 to 4 s each on 4 vCPUs, summing to 51 s.", "Its runs, timed or not, include those on the perfect crystal, and the semilocal search for the defect's structures."]}}